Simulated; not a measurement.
{"formula": "FeCl2", "space_group": "C2/m", "property": "relaxed structure and ground state", "method": {"name": "PBEsol", "program": "VASP 6.6.1", "in_general": "The crystal is relaxed with density functional theory in VASP, a plane-wave PAW code, using PBEsol, a GGA functional, with spin. DFT starts from a learned potential's guess (PET-MAD or PET-OMat) where that lies near the starting structure, and from the starting structure too where the guess goes far. A few collinear magnetic orders are tried wherever a moment survives, and the relaxation keeps the starting symmetry unless such an order lowers it. All this is at 0 K, for perfectly ordered crystals, without zero-point energy, spin–orbit coupling, a Hubbard U or long-range dispersion forces. VASP gives the energies, forces and stresses, and our own optimiser moves the atoms and the cell, with the stress corrected for the finite cutoff.", "caveats": ["The ground state's runs didn't search the filling of the open d or f shell, so a state of lower energy, perhaps with a gap, may have been missed."]}, "structure": {"cell": {"a": 12.785, "b": 3.402, "c": 5.845, "beta": 99.37}, "sites": [["Fe", "4i", 0.25, 0, 0.2101], ["Cl", "4i", 0.1275, 0, 0.8615], ["Cl", "4i", 0.3522, 0, 0.6299]], "relaxed_in": "PBEsol", "starting_structure": "a calculated one from the Materials Project", "before_relaxation": {"space_group": "R-3m", "cell": {"a": 3.526, "c": 18.275}, "sites": [["Fe", "3a", 0, 0, 0], ["Cl", "6c", 0, 0, 0.2579]]}}, "values": {"volume_Å3_per_atom": 20.9, "density_g_per_cm3": 3.36, "formation_energy_eV_per_atom": -0.734, "band_gap_eV": 0.0, "magnetic_order": "antiferromagnetic", "net_spin_moment_μB_per_formula_unit": 0.0, "largest_atomic_spin_moment_μB": 3.39}, "notes_on_the_results": {"notes": ["Relaxed FeCl₂: space group C2/m, 6 atoms in the primitive cell, 20.90 Å³ per atom, 3.36 g/cm³", "The crystal began in space group R-3m with 3 atoms in the primitive cell, and lost some of that symmetry.", "Neighbours: Fe has 6 Cl at 2.36 to 2.59 Å [FeCl₆ octahedron, angles 82 to 102°]. Cl1 has 3 Fe (1 at 2.36 and 2 at 2.39 Å). Cl2 has 3 Fe (2 at 2.42 and 1 at 2.59 Å). The shortest Fe–Fe distance is 2.99 Å.", "The strongest bonds, judged by their lengths, form layers, and the shortest contact between those is Cl–Cl at 3.87 Å.", "Formation energy: −0.734 eV per atom, from hcp Fe (space group P6_3/mmc, antiferromagnetic in PBEsol, unlike the real metal; PBEsol puts this form 36 meV per atom lower than bcc Fe) and Cl₂ molecules.", "Magnetism: antiferromagnetic, with no net moment. Spins are parallel out to 3.40 Å, and opposed in all of the Fe–Fe pairs at 3.79 Å. The moments within atomic spheres, whose radii are about 0.4 of each atom's shortest bond and so grow with it, are Fe ±3.39, Cl1 ±0.17, Cl2 ±0.08 μB.", "This is the lowest state found from ten collinear starts. On the structure relaxed from parallel spins, rougher runs with fewer k-points give the states these energies in meV per Fe, by the share of Fe–Fe pairs that are opposed: none at 3.43 Å and all at 6.67 Å, −1.4; none at 3.43 Å and half at 6.67 Å, −0.8; parallel, 0; this order (1/3 at 3.43 Å and 5/6 at 6.67 Å), +56. With each relaxed and with the full k-points, this state lies 13.5 meV per Fe below parallel spins. The order that is lowest in the list ends 11.8 meV per Fe above this one. The list leaves out further states, from +56 up.", "This order ends lower than in the list, after a relaxation that strains the crystal by up to 2.0% and shifts atoms by up to 0.24 Å.", "Band gap (PBEsol): none, or under 0.05 eV, as the valence and conduction bands touch or nearly do. They are at most 0.01 eV apart, and the search goes no further. The density of states at the Fermi level, averaged over about 0.1 eV, is 0.50 per eV per atom."]}, "run_times": {"this_calculation": ["VASP, PBEsol single point, 13 runs (light settings): from 15 s (3 atoms, 81 k-points, spin-polarised) to 1.9 min (12 atoms, 64 k-points, spin-polarised) on 16 vCPUs, summing to 13 min.", "The learned potential PET-OMat, finite-difference Hessian to precondition DFT's relaxation, 8 runs: from 8 s to 13 s (both of those: 3 atoms) on 4 vCPUs (Intel Xeon), summing to 75 s.", "VASP, PBEsol relaxation, 8 runs: from 32 s (3 atoms, 432 k-points, 3 steps) to 20 min (12 atoms, 80 k-points, spin-polarised, 9 steps) on 16 vCPUs, summing to 55 min.", "VASP, PBEsol single point with band energies (12 atoms, 225 k-points, bands at 157 k-points, spin-polarised): 16 min on 16 vCPUs (AMD EPYC).", "Together these used 22 vCPU-hours."]}}